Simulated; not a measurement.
{"formula": "YMgInS4", "space_group": "Imma", "property": "point defect", "of": {"defect": "Y vacancy"}, "method": {"name": "HSE06 supercell at one k-point, with the atoms held where r²SCAN left them after a search in PBEsol, and corrected for its size", "program": "VASP 6.6.1, with our DFT code for the band gap and the permittivities, and pydefect 0.10.1 for the correction"}, "notes": ["Charges from +3 to −3 were calculated, in a supercell of 56 atoms whose images lie 11.0 Å apart. There, at one mean-value k-point, away from Γ, VASP relaxed 50 defect structures with PBEsol, and then, with r²SCAN, the best at each charge that the defect held. A relaxation stops, often at its first step in the second functional, once it is predicted to gain under 4 meV more in the first or 8 meV in the second, and that gain is counted. One that runs out of steps may have up to 50 meV left. The size correction (after Kumagai and Oba) uses a static permittivity of 12.4 to 12.7 by axis.", "The remaining notes are on the crystal's structure and ground state.", "The gap in r²SCAN is typically 20 to 30% too narrow, by our tests."], "caution": "Some of these results are doubtful; see the notes after them.", "values": {"stable_charges": null, "transition_levels": null}, "structure": {"cell": {"a": 7.718, "b": 7.772, "c": 10.917}, "sites": [["Y", "4a", 0, 0, 0], ["Mg", "4c", 0.25, 0.25, 0.25], ["In", "4e", 0, 0.25, 0.6317], ["S", "8h", 0, 0.0213, 0.2485], ["S", "8i", 0.2446, 0.25, 0.0089]], "relaxed_in": "r²SCAN", "starting_structure": "a calculated one from the Alexandria database"}, "ground_state": {"method": "r²SCAN", "program": "our DFT code", "energy_above_hull_meV_per_atom": 28, "magnetic_order": "none"}, "notes_on_the_results": {"notes": ["VASP then ran HSE06 on seven of the defect's structures and on the perfect cell, with the atoms held. Those are the states that were stable in r²SCAN or might become so, and the hybrid hasn't tested any other charge. The valence-band top is the perfect cell's highest level, moved by r²SCAN's step from its k-point to the true top, and the gap of 1.7 eV is HSE06's by our DFT code.", "Its levels in HSE06 aren't settled, since not every run finished soundly.", "Counting from the valence-band top, the study from r²SCAN's energies, in the same gap, has (+3/+1) at 0.36 eV; (+1/−1) at 1.09 eV.", "These further numbers aren't settled. By HSE06's own states, at +3, +2, +1, 0, −1 and −3, (+3/+1) lies 0.35 eV above the valence-band top, and (+1/−1) lies 0.58 eV below the conduction-band bottom."], "on_the_method": {"known_error": "This sort of defect wasn't checked systematically, but donors' levels deeper than 0.1 eV were 0.3 eV from measured ones on average, and anion vacancies' 0.5 eV."}}, "run_times": {"this_property": ["Our DFT code, r²SCAN single point (14 atoms, 3×3×3 k-mesh): 11 s on 4 vCPUs (Intel Xeon).", "Our DFT code, HSE06 single point (14 atoms, 48 k-points): 53 s on 16 vCPUs (Intel Xeon).", "Our DFT code, r²SCAN single point with band energies (14 atoms, 4×4×4 k-mesh, bands at 4 k-points): 18 s on 4 vCPUs (Intel Xeon).", "Our DFT code, r²SCAN DFPT Γ-point phonons, permittivity and Born charges with their ground state (14 atoms, 4×4×4 k-mesh, 5×5×5 k-mesh for the density and further k-points of its own for the field's response): 68 s on 16 vCPUs (AMD EPYC).", "pydefect, finite-size charge corrections, 61 runs: 2 to 3 s each on 4 vCPUs, summing to 2.1 min.", "Its runs, timed or not, include those on the perfect crystal, and the semilocal search for the defect's structures."]}}